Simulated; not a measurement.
{"formula": "Ca2Pt4P3", "space_group": "I-4m2", "property": "Bader charges", "method": {"name": "r²SCAN, with Bader's analysis of the density", "program": "our DFT code", "known_error": "In our tests on over 100 crystals, our DFT code's and VASP's mean charges of an element differed by 0.01 e in the median, and by about 0.3 e at most, in perchlorates, where our DFT code's match a calculation with all the electrons."}, "notes": ["Sites are numbered by element in the order of the structure's list, and are given only where an element's atoms differ by 0.05 e or more.", "A Bader charge is not an oxidation state: in a salt it's usually smaller, and in an alloy it also counts how the atoms share the space.", "Our own script averages the atoms' charges, and gives any maximum of the density on a bond between two like atoms of a non-metal or metalloid to those atoms.", "Electrons between the atoms, as in an electride, count as an atom's unless the density has a maximum there.", "The values leave out spin–orbit coupling."], "values": {"mean_charges_e": {"Ca": 1.46, "Pt": -0.57, "P": -0.21}, "charges_of_unlike_sites_e": {"Pt1": -0.74, "Pt2": -0.4}, "mean_basin_volumes_Å3": {"Ca": 12.6, "Pt": 22.0, "P": 15.8}}, "structure": {"cell": {"a": 4.106, "c": 19.044}, "sites": [["Ca", "4e", 0, 0, 0.1292], ["Pt", "4e", 0, 0, 0.306], ["Pt", "4f", 0, 0.5, 0.5], ["P", "2c", 0, 0.5, 0.25], ["P", "4e", 0, 0, 0.4258]], "relaxed_in": "r²SCAN", "starting_structure": "a calculated one, made by putting other elements into a structure from the Materials Project or the Crystallography Open Database and relaxing it with the learned potential PET-OMat"}, "ground_state": {"method": "r²SCAN", "program": "our DFT code", "energy_above_hull_meV_per_atom": 12, "magnetic_order": "none"}, "run_times": {"this_property": ["Our DFT code, r²SCAN single point with Bader charges (9 atoms, 576 k-points): 30 s on 4 vCPUs (AMD EPYC)."]}}